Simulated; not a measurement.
{"formula": "Cu3TiO4", "space_group": "Pnnm", "property": "Bader charges", "method": {"name": "r²SCAN+U (U = 3 eV on Cu and 1.4 eV on Ti), with Bader's analysis of the density", "program": "our DFT code", "known_error": "In our tests on over 100 crystals, our DFT code's and VASP's mean charges of an element differed by 0.01 e in the median, and by about 0.3 e at most, in perchlorates, where our DFT code's match a calculation with all the electrons."}, "notes": ["Sites are numbered by element in the order of the structure's list, and are given only where an element's atoms differ by 0.05 e or more.", "A Bader charge is not an oxidation state: in a salt it's usually smaller, and in an alloy it also counts how the atoms share the space.", "Our own script averages the atoms' charges, and gives any maximum of the density on a bond between two like atoms of a non-metal or metalloid to those atoms.", "The remaining notes are on the crystal's structure and ground state.", "In our tests on ten oxides and oxychlorides of divalent Cu, the gap in r²SCAN with a U missed measured ones by 0.4 eV on average, and was from 1.0 too narrow to 0.4 too wide.", "r²SCAN+U can choose the wrong magnetic order, or give one to a crystal that really has none."], "values": {"mean_charges_e": {"Cu": 0.8, "Ti": 2.39, "O": -1.2}, "charges_of_unlike_sites_e": {"Cu1": 1.2, "Cu2": 0.6}, "mean_basin_volumes_Å3": {"Cu": 13.5, "Ti": 6.8, "O": 11.6}}, "structure": {"cell": {"a": 5.652, "b": 11.27, "c": 2.945}, "sites": [["Cu", "2a", 0, 0, 0], ["Cu", "4g", 0.3596, 0.2631, 0], ["Ti", "2c", 0, 0.5, 0], ["O", "4g", 0.3219, 0.4257, 0], ["O", "4g", 0.399, 0.1014, 0]], "relaxed_in": "r²SCAN+U (U = 3 eV on Cu and 1.4 eV on Ti)", "starting_structure": "a calculated one from the Materials Project"}, "ground_state": {"method": "r²SCAN+U", "program": "our DFT code", "energy_above_hull_meV_per_atom": 20, "magnetic_order": "antiferromagnetic"}, "notes_on_the_results": {"notes": ["The remaining notes are on the crystal's structure and ground state.", "The crystal's relaxation began in space group P2_1/c with 16 atoms in the primitive cell, and ended within 0.03 Å of the higher symmetry of space group Pnnm."]}, "run_times": {"this_property": ["Our DFT code, r²SCAN+U single point with Bader charges (32 atoms, 120 k-points, spin-polarised): 85 s on 16 vCPUs (AMD EPYC)."]}}